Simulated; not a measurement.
{"formula": "La2O3", "space_group": "P-3m1", "property": "a dopant's or impurity's charge states, levels and formation energy", "of": {"defect": "interstitial Co"}, "series": ["Guests between the atoms in La2O3 (P-3m1)", "Co between the atoms in different crystals"], "results": {"r²SCAN": {"method": {"name": "r²SCAN supercell at one k-point, searched from several starting structures in PBEsol, corrected for its size, and set against HSE06's band edges, with the energies of the states that are stable or nearly so from a larger supercell of 120 atoms", "program": "VASP 6.6.1 for the supercells and the alignment of the band edges, and our DFT code for the host's permittivities, gap in HSE06 and competing phases, with our own scripts for the search, the relaxations and the size correction", "known_error": "As it's run here, against 10 measured levels of interstitials (all in Si or Ge), this method was 0.08 eV off on average, or 7% of the gap (18% at worst), where guessing mid-gap is 27% off. Any that it didn't find in the gap (2) count as at its edge. That passed our mark. The tests of the method as it's run here weren't blind: the calculation, and our rules for which values count, were refined after results on those cases had been seen, though nothing was fitted to them. Formation energies were checked only for 8 interstitial 3d metals in Si, and were 0.43 eV (16%) from measured ones on average, and mostly too low.", "formation_energies": "They are VASP's, all lowered by 0.04 eV, which is our DFT code's difference from it on single points at a charge of +1, each with its own elements. That is because VASP's PAW files here are lighter. At a charge of +5 the shifted energy still lies about 0.22 eV above our DFT code's."}, "values": {"host_band_gap_in_HSE06_eV": 5.28, "stable_charges": [4, 3, 2, 1, -1, -2, -3], "further_charges_may_be_stable": true, "transition_levels": [{"charges": "+4/+3", "above_valence_band_eV": 0.73, "below_conduction_band_eV": 4.55}, {"charges": "+3/+2", "above_valence_band_eV": 1.18, "below_conduction_band_eV": 4.1}, {"charges": "+2/+1", "above_valence_band_eV": 2.21, "below_conduction_band_eV": 3.07}, {"charges": "+1/-1", "above_valence_band_eV": 3.89, "below_conduction_band_eV": 1.39}, {"charges": "-1/-2", "above_valence_band_eV": 4.93, "below_conduction_band_eV": 0.36}, {"charges": "-2/-3", "above_valence_band_eV": 5.0, "below_conduction_band_eV": 0.28}], "formation_energy_with_fermi_level_at_valence_band_top_eV": {"+4": -4.28, "+3": -3.54, "+2": -2.36, "+1": -0.15, "0": 3.81, "-1": 7.63, "-2": 12.56, "-3": 17.56}, "formation_energy_with_fermi_level_in_mid_gap_eV": 2.49, "growth_for_these_energies": {"favours_the_defect": "most", "chemical_potentials_from_elements_at_0_K_eV": {"Co": 0.0}, "in_equilibrium_with": ["elemental Co"]}, "unpaired_electrons": {"+4": null, "+3": 0, "+2": 3, "+1": 2, "-1": 0, "-2": 1, "-3": null}, "capture_of_a_carrier": {"charge_before": 2, "captures": "electron", "zero_phonon_line_eV": 3.07, "relaxation_energy_eV": 0.86, "mean_phonon_energy_meV": 49, "huang_rhys_factor": 17.8, "classical_barrier_to_nonradiative_capture_eV": 1.41, "emission_peak_if_radiative_eV": 2.21, "emission_width_at_300_K_eV": 0.56}}, "bader_charges": {"method": "Bader's partition of r²SCAN's density in our DFT code, on VASP's structures and spins, in units of e. They are usually much smaller than formal charges.", "by_the_cell's_charge": {"+5": {"guest": 1.56, "nearest_neighbours": [{"element": "O", "count": 4, "mean_charge": -1.11, "in_the_perfect_crystal": -1.37}]}, "+4": {"guest": 1.6, "nearest_neighbours": [{"element": "O", "count": 4, "mean_charge": -1.16, "in_the_perfect_crystal": -1.37}]}, "+3": {"guest": 1.29, "nearest_neighbours": [{"element": "O", "count": 6, "mean_charge": -1.25, "in_the_perfect_crystal": -1.37}]}, "+2": {"guest": 1.18, "nearest_neighbours": [{"element": "O", "count": 6, "mean_charge": -1.34, "in_the_perfect_crystal": -1.37}]}, "+1": {"guest": 0.75, "nearest_neighbours": [{"element": "O", "count": 6, "mean_charge": -1.35, "in_the_perfect_crystal": -1.37}]}, "−1": {"guest": -0.07, "nearest_neighbours": [{"element": "O", "count": 2, "mean_charge": -1.33, "in_the_perfect_crystal": -1.4}]}, "−2": {"guest": -0.09, "nearest_neighbours": [{"element": "O", "count": 2, "mean_charge": -1.34, "in_the_perfect_crystal": -1.4}]}, "−3": {"guest": -0.54, "nearest_neighbours": [{"element": "La", "count": 2, "mean_charge": 1.62, "in_the_perfect_crystal": 2.09}, {"element": "O", "count": 2, "mean_charge": -1.34, "in_the_perfect_crystal": -1.37}]}}}, "second_code": {"method": "Our DFT code repeated the stable states in r²SCAN as single points on VASP's structures and spins, with its own PAW files and its own energies of the elements. It then searched each for a lower electronic state, with the spin free and the atoms held. The structures, the band edges, any change in a larger supercell and any hydrogen-like estimate are taken from the first calculation, so those aren't checked.", "levels_above_valence_band": {"(+4/+3)": {"VASP_eV": 0.73, "dft_eV": 0.77, "difference_as_percent_of_the_gap": 0.8}, "(+3/+2)": {"VASP_eV": 1.18, "dft_eV": 1.22, "difference_as_percent_of_the_gap": 0.8}, "(+2/+1)": {"VASP_eV": 2.21, "dft_eV": 2.25, "difference_as_percent_of_the_gap": 0.7}, "(+1/−1)": {"VASP_eV": 3.89, "dft_eV": 3.92, "difference_as_percent_of_the_gap": 0.5}, "(−1/−2)": {"VASP_eV": 4.93, "dft_eV": 4.9, "difference_as_percent_of_the_gap": -0.6}, "(−2/−3)": {"VASP_eV": 5.0, "dft_eV": 4.97, "difference_as_percent_of_the_gap": -0.7}}, "formation_energy_from_the_elements_in_mid_gap": {"VASP_eV": 2.53, "dft_eV": 2.49, "difference_as_percent": -1.7}, "search_by_charge": {"+5": "It found no state more than 0.05 eV lower.", "+4": "It found no state more than 0.05 eV lower.", "+3": "It found no state more than 0.05 eV lower.", "+2": "It found no state more than 0.05 eV lower.", "+1": "It found no state more than 0.05 eV lower.", "−1": "It found no state more than 0.05 eV lower.", "−2": "It found no state more than 0.05 eV lower.", "−3": "It found no state more than 0.05 eV lower."}}, "g0w0": {"method": "Our DFT code ran G₀W₀ from r²SCAN, without spin–orbit coupling, on the host's own cell, with a k-mesh of 5×5×4, and on the defect's closed shells, with the supercell's 60 sites and one k-point. A closed shell's quasiparticle gives the level with the atoms held, and our own code corrects that for the cell's size, taking its charge as a point. VASP's energy of the relaxation that follows is added where an electron leaves, and subtracted where one arrives. A level that takes several electrons at once is the mean of its steps. These levels weren't converged in the cell's size or checked against measurements, and a d or f level can depend strongly on the functional from which G₀W₀ starts.", "host's_gap_eV": 5.56, "levels": {"(−2/−3)": {"r²SCAN's_level_as_percent_of_HSE06's_gap": 95, "G₀W₀'s_level_above_its_valence_band_eV": 5.17, "as_percent_of_its_gap": 93, "steps": [{"from_charge": -3, "to_charge": -2, "G₀W₀'s_level_with_the_atoms_held_eV": 4.3, "r²SCAN's_relaxation_energy_eV": 0.66, "change_in_a_larger_supercell_eV": 0.2}]}}}}, "HSE06": {"method": {"name": "HSE06 supercell at one k-point, with the atoms relaxed from where r²SCAN left them after a search in PBEsol, and also from where the other hybrid did, and corrected for its size, with r²SCAN's changes of energy in a larger supercell of 120 atoms", "program": "Our DFT code, after the semilocal runs in VASP 6.6.1, with our own scripts for the search, the relaxations and the size correction", "known_error": "As it's run here, against 9 measured levels of interstitials (all in Si or Ge), this method was 0.13 eV off on average, or 12% of the gap (28% at worst), where guessing mid-gap is 26% off. Any that it didn't find in the gap (2) count as at its edge. That missed our pass mark, since it lacked over a fifth of the levels. It gave no value for 1 more. The tests of the method as it's run here weren't blind: the calculation, and our rules for which values count, were refined after results on those cases had been seen, though nothing was fitted to them."}, "values": {"host_band_gap_eV": 5.23, "stable_charges": [5, 4, 3, 2, 1, 0, -1, -3], "further_charges_may_be_stable": true, "transition_levels": [{"charges": "+5/+4", "above_valence_band_eV": 0.4, "below_conduction_band_eV": 4.84}, {"charges": "+4/+3", "above_valence_band_eV": 0.47, "below_conduction_band_eV": 4.76}, {"charges": "+3/+2", "above_valence_band_eV": 0.6, "below_conduction_band_eV": 4.63}, {"charges": "+2/+1", "above_valence_band_eV": 2.43, "below_conduction_band_eV": 2.8}, {"charges": "+1/0", "above_valence_band_eV": 4.24, "below_conduction_band_eV": 0.99}, {"charges": "0/-1", "above_valence_band_eV": 4.36, "below_conduction_band_eV": 0.88}, {"charges": "-1/-3", "above_valence_band_eV": 4.97, "below_conduction_band_eV": 0.27}], "capture_of_a_carrier": {"charge_before": 2, "captures": "electron", "zero_phonon_line_eV": 2.8, "relaxation_energy_eV": 0.95, "mean_phonon_energy_meV": 51, "huang_rhys_factor": 18.5, "classical_barrier_to_nonradiative_capture_eV": 0.91, "emission_peak_if_radiative_eV": 1.86, "emission_width_at_300_K_eV": 0.6}}}, "DD-RSH-CAM": {"method": {"name": "DD-RSH-CAM supercell at one k-point, with the atoms relaxed from where r²SCAN left them after a search in PBEsol, and corrected for its size, with r²SCAN's changes of energy in a larger supercell of 120 atoms", "program": "Our DFT code, after the semilocal runs in VASP 6.6.1, with our own scripts for the search, the relaxations and the size correction", "known_error": "As it's run here, against 9 measured levels of interstitials (all in Si or Ge), this method was 0.23 eV off on average, or 20% of the gap (54% at worst), and mostly too high, where guessing mid-gap is 26% off. Any that it didn't find in the gap (2) count as at its edge. That missed our pass mark, since it lacked over a fifth of the levels. It gave no value for 1 more. The tests of the method as it's run here weren't blind: the calculation, and our rules for which values count, were refined after results on those cases had been seen, though nothing was fitted to them."}, "values": {"stable_charges": null, "transition_levels": null}}}, "agreement": "The functionals r²SCAN and HSE06 agree that this defect can turn positive (a donor level) or negative (an acceptor level), but not on its charges: in r²SCAN it is stable at a charge of +4, +3, +2, +1, −1, −2 and −3; in HSE06 at +5, +4, +3, +2, +1, 0, −1 and −3. A level counts here however deep it is, and needn't dope the crystal. In r²SCAN a state at a disputed charge isn't counted, so that difference may not be real. Further charges may be stable in each. The defect has no settled list of charges in DD-RSH-CAM. Of the levels that can be compared, (+3/+2) differs most: r²SCAN and HSE06 put it 22% and 11% of the way up their gaps, and differ by 11% of the gap. Levels that aren't settled in DD-RSH-CAM are left out of this comparison, and may differ more. These results aren't independent: the hybrids start from r²SCAN's structures and spins, or from each other's, and try no other charge, and r²SCAN takes HSE06's band edges. At a charge of +3 their spins differ, with a net moment of 0 μB in r²SCAN and 2 μB in HSE06.", "formation_energy_from_the_elements_in_mid_gap": {"about": "The guest comes from its element at 0 K, and any atom that it replaces returns to its own, so no compound limits their chemical potentials. The Fermi level is in the middle of HSE06's gap, and each method has its own lowest charge there. The elements have r²SCAN's structures and magnetic orders in each method, but for weak moments and moves worth under 0.05 eV, and any change that r²SCAN found in a larger supercell is added in each. Unless it's noted otherwise, the r²SCAN and rev-vdW-DF2 values are VASP's, shifted by our DFT code's difference from it on single points in r²SCAN. The HSE06 value comes from the same code and supercells as its levels, with no dispersion forces. The rev-vdW-DF2 value comes from single points in VASP on r²SCAN's structures and spins, at each charge within 0.5 eV of the lowest in r²SCAN. HSE06's and rev-vdW-DF2's formation energies haven't been checked against measurements. HSE06's value rests on elemental Co, and a hybrid is poorly suited to a magnetic metal.", "r²SCAN": {"program": "VASP, shifted towards our DFT code", "charge": 1, "energy_eV": 2.49}, "HSE06": {"program": "our DFT code", "charge": 1, "energy_eV": 1.82, "by_charge_with_fermi_level_at_valence_band_top_eV": {"+5": -4.7, "+4": -4.3, "+3": -3.83, "+2": -3.23, "+1": -0.8, "0": 3.44, "−1": 7.8, "−3": 17.73}}, "rev-vdW-DF2": {"program": "VASP, shifted towards our DFT code", "charge": 1, "energy_eV": 3.01}, "agreement": {"on_the_sign": "they agree", "spread_eV": 1.19, "spread_as_percent_of_the_mean_size": 49}}, "explaining_quantities": {"about": "These are for the first supercell, and the charges that came out stable, except those whose energy is only an estimate. Each functional relaxes from the last one's structure, and stops once it's predicted to gain under 8 meV more (16 in r²SCAN, after its first step), so distances may be a few hundredths of an Å off its own minimum, or still the last one's. One k-point can split bonds that should be equal, by as much as 6% for a soft centre in a narrow gap, and so a splitting of that size doesn't show a real distortion. A guest's move off its site may be false too. Orbitals are Kohn–Sham ones at the supercell's one k-point, which misses the band edges, and count from that functional's own valence-band top with no correction for the cell's charge, so they aren't transition levels. The nearest atoms needn't all be bonded.", "host_band_edges_on_r²SCAN's_structure_with_the_mean_potentials_aligned": {"r²SCAN": {"valence_band_top_eV": 0.0, "conduction_band_bottom_eV": 4.24}, "HSE06": {"valence_band_top_eV": -0.69, "conduction_band_bottom_eV": 4.59}}, "host_static_permittivity_in_r²SCAN_principal_values": [26.0, 26.0, 26.7], "r²SCAN": {"moments_and_shares": "within VASP's atomic spheres", "by_charge": {"+5": {"is_settled": false, "nearest_atoms_Å": {"O": [1.75, 1.77, 1.78, 1.81]}, "largest_move_of_a_host_atom_Å": 0.97, "the_cell's_moment_μB": 4, "moment_on_the_guest_μB": 2.12, "highest_filled_orbital": {"eV": -0.07, "percent_on_the_guest": 11}, "lowest_empty_orbital": {"eV": 0.5, "percent_on_the_guest": 26}}, "+4": {"is_settled": false, "nearest_atoms_Å": {"O": [1.78, 1.8, 1.81, 1.85]}, "largest_move_of_a_host_atom_Å": 0.87, "the_cell's_moment_μB": 5, "moment_on_the_guest_μB": 2.99, "highest_filled_orbital": {"eV": -0.07, "percent_on_the_guest": 1}, "lowest_empty_orbital": {"eV": 0.55, "percent_on_the_guest": 65}}, "+3": {"nearest_atoms_Å": {"O": [2.04, 2.04, 2.04, 2.04, 2.05, 2.05]}, "largest_move_of_a_host_atom_Å": 0.44, "the_cell's_moment_μB": 0, "highest_filled_orbital": {"eV": 0.02, "percent_on_the_guest": 7}, "lowest_empty_orbital": {"eV": 2.1, "percent_on_the_guest": 68}}, "+2": {"nearest_atoms_Å": {"O": [2.22, 2.22, 2.23, 2.23, 2.23, 2.24]}, "largest_move_of_a_host_atom_Å": 0.24, "the_cell's_moment_μB": 3, "moment_on_the_guest_μB": 2.57, "highest_filled_orbital": {"eV": 0.08, "percent_on_the_guest": 23}, "lowest_empty_orbital": {"eV": 1.87, "percent_on_the_guest": 91}}, "+1": {"nearest_atoms_Å": {"O": [2.29, 2.29, 2.29, 2.29, 2.3, 2.33]}, "largest_move_of_a_host_atom_Å": 0.22, "the_cell's_moment_μB": 2, "moment_on_the_guest_μB": 1.91, "highest_filled_orbital": {"eV": 1.7, "percent_on_the_guest": 90}, "lowest_empty_orbital": {"eV": 4.27, "percent_on_the_guest": 1}}, "-1": {"nearest_atoms_Å": {"O": [1.82, 1.96], "La": [2.42, 2.42]}, "largest_move_of_a_host_atom_Å": 0.68, "the_cell's_moment_μB": 0, "highest_filled_orbital": {"eV": 2.55, "percent_on_the_guest": 80}, "lowest_empty_orbital": {"eV": 4.3, "percent_on_the_guest": 5}}, "-2": {"nearest_atoms_Å": {"O": [1.83, 1.96], "La": [2.39, 2.47]}, "largest_move_of_a_host_atom_Å": 0.66, "the_cell's_moment_μB": 1, "moment_on_the_guest_μB": 0.03, "highest_filled_orbital": {"eV": 3.6, "percent_on_the_guest": 6}, "lowest_empty_orbital": {"eV": 4.25, "percent_on_the_guest": 7}}, "-3": {"is_settled": false, "nearest_atoms_Å": {"O": [2.0, 2.01], "La": [2.29, 2.29]}, "largest_move_of_a_host_atom_Å": 0.87, "the_cell's_moment_μB": 0, "highest_filled_orbital": {"eV": 3.45, "percent_on_the_guest": 13}, "lowest_empty_orbital": {"eV": 4.27, "percent_on_the_guest": 10}}}}, "HSE06": {"moments_and_shares": "Hirshfeld's and Voronoi's, in our DFT code", "by_charge": {"+5": {"nearest_atoms_Å": {"O": [1.72, 1.76, 1.77, 1.81]}, "largest_move_of_a_host_atom_Å": 1.02, "the_cell's_moment_μB": 4, "moment_on_the_guest_μB": 2.26, "highest_filled_orbital": {"eV": -0.1, "percent_on_the_guest": 0}, "lowest_empty_orbital": {"eV": 1.92, "percent_on_the_guest": 39}}, "+4": {"nearest_atoms_Å": {"O": [1.76, 1.78, 1.79, 1.82]}, "largest_move_of_a_host_atom_Å": 0.89, "the_cell's_moment_μB": 5, "moment_on_the_guest_μB": 3.16, "highest_filled_orbital": {"eV": -0.08, "percent_on_the_guest": 0}, "lowest_empty_orbital": {"eV": 1.87, "percent_on_the_guest": 65}}, "+3": {"nearest_atoms_Å": {"O": [1.91, 1.91, 1.99, 1.99]}, "largest_move_of_a_host_atom_Å": 0.56, "the_cell's_moment_μB": 2, "moment_on_the_guest_μB": 1.97, "highest_filled_orbital": {"eV": -0.05, "percent_on_the_guest": 1}, "lowest_empty_orbital": {"eV": 2.36, "percent_on_the_guest": 41}}, "+2": {"nearest_atoms_Å": {"O": [2.22, 2.22, 2.23, 2.23, 2.23, 2.23]}, "largest_move_of_a_host_atom_Å": 0.24, "the_cell's_moment_μB": 3, "moment_on_the_guest_μB": 2.63, "highest_filled_orbital": {"eV": -0.04, "percent_on_the_guest": 0}, "lowest_empty_orbital": {"eV": 3.79, "percent_on_the_guest": 81}}, "+1": {"nearest_atoms_Å": {"O": [2.3, 2.3, 2.3, 2.31, 2.31, 2.34]}, "largest_move_of_a_host_atom_Å": 0.21, "the_cell's_moment_μB": 2, "moment_on_the_guest_μB": 1.89, "highest_filled_orbital": {"eV": 1.42, "percent_on_the_guest": 84}, "lowest_empty_orbital": {"eV": 5.33, "percent_on_the_guest": 1}}, "0": {"nearest_atoms_Å": {"O": [1.77, 1.86], "La": [2.47, 2.48]}, "largest_move_of_a_host_atom_Å": 0.65, "the_cell's_moment_μB": 1, "moment_on_the_guest_μB": 1.02, "highest_filled_orbital": {"eV": 1.94, "percent_on_the_guest": 66}, "lowest_empty_orbital": {"eV": 5.29, "percent_on_the_guest": 8}}, "-1": {"nearest_atoms_Å": {"O": [1.82, 1.97], "La": [2.41, 2.41]}, "largest_move_of_a_host_atom_Å": 0.69, "the_cell's_moment_μB": 0, "highest_filled_orbital": {"eV": 2.52, "percent_on_the_guest": 65}, "lowest_empty_orbital": {"eV": 5.34, "percent_on_the_guest": 6}}, "-3": {"nearest_atoms_Å": {"O": [2.01, 2.01], "La": [2.29, 2.3]}, "largest_move_of_a_host_atom_Å": 0.86, "the_cell's_moment_μB": 0, "highest_filled_orbital": {"eV": 3.98, "percent_on_the_guest": 21}, "lowest_empty_orbital": {"eV": 5.3, "percent_on_the_guest": 6}}}}}, "structure": {"host": {"relaxed_in": "r²SCAN", "relaxed_by": "our DFT code", "cell": {"a": 3.935, "c": 6.127}, "sites": [["La", "2d", "1/3", "2/3", 0.2462], ["O", "1a", 0, 0, 0], ["O", "2d", "1/3", "2/3", 0.6461]], "starting_structure": "a calculated one from the Materials Project"}, "defect_in_r²SCAN": {"supercell_vectors_Å": [[7.871, 0.0, -6.127], [-3.935, 6.816, -6.127], [3.935, 6.816, 6.127]], "the_16_nearest_atoms_from_the_guest_by_charge_Å": {"+5, not settled": [["O", 1.54, -0.38, 0.73], ["O", -1.12, -0.46, 1.29], ["O", -1.16, 1.17, -0.67], ["O", 0.31, -1.05, -1.44], ["La", -1.87, -0.56, -2.25], ["O", 0.37, 2.86, 0.92], ["La", 0.5, -1.78, 2.46], ["La", -1.45, 1.88, 2.07], ["O", 2.49, 1.8, -0.81], ["La", 2.68, -0.42, -1.67], ["O", 0.51, 0.85, -3.12], ["La", 0.55, 2.96, -1.5], ["La", 2.44, 1.87, 1.7], ["O", 0.59, 0.8, 3.38], ["O", 0.48, -3.53, 0.96], ["O", -3.38, -1.47, -0.83]], "+4, not settled": [["O", -1.2, -0.54, 1.21], ["O", 0.24, -1.26, -1.27], ["O", 1.62, -0.26, 0.76], ["O", -1.13, 1.28, -0.7], ["La", -1.83, -0.53, -2.26], ["La", 0.49, -1.8, 2.37], ["O", 0.37, 2.9, 0.9], ["La", -1.51, 1.89, 1.96], ["La", 2.58, -0.37, -1.73], ["O", 2.47, 1.86, -0.86], ["O", 0.54, 0.89, -3.21], ["La", 0.52, 2.96, -1.57], ["O", 0.46, 0.81, 3.35], ["La", 2.43, 1.93, 1.66], ["O", 0.48, -3.6, 0.94], ["O", -3.41, -1.46, -0.9]], "+3": [["O", -1.59, 0.91, -0.89], ["O", 0.0, -1.84, -0.89], ["O", 0.0, 1.84, 0.88], ["O", -1.59, -0.92, 0.9], ["O", 1.6, -0.92, 0.89], ["O", 1.6, 0.92, -0.89], ["La", 0.0, 2.38, -1.82], ["La", -2.05, 1.19, 1.82], ["La", 2.06, 1.19, 1.83], ["La", 0.01, -2.38, 1.83], ["La", -2.06, -1.19, -1.84], ["La", 2.06, -1.19, -1.83], ["O", 0.02, 0.01, 3.4], ["O", 0.01, 0.01, -3.4], ["O", -3.86, -2.24, -0.88], ["O", 0.02, -4.47, 0.87]], "+2": [["O", 1.76, -1.01, 0.88], ["O", -1.76, 1.01, -0.88], ["O", 0.0, 2.04, 0.9], ["O", 0.0, -2.04, -0.9], ["O", -1.77, -1.03, 0.89], ["O", 1.77, 1.03, -0.89], ["La", 0.0, -2.39, 1.74], ["La", 0.0, 2.39, -1.74], ["La", 2.07, -1.19, -1.73], ["La", -2.07, 1.19, 1.73], ["La", 2.07, 1.19, 1.74], ["La", -2.07, -1.19, -1.74], ["O", 0.0, 0.01, -3.23], ["O", 0.0, -0.01, 3.23], ["O", 0.02, -4.53, 0.88], ["O", -0.02, 4.53, -0.88]], "+1": [["O", -0.01, -2.1, -0.9], ["O", 1.82, 1.06, -0.9], ["O", 1.83, -1.05, 0.89], ["O", -1.84, -1.05, 0.89], ["O", -0.01, 2.12, 0.89], ["O", -1.86, 1.07, -0.91], ["La", 2.03, 1.18, 1.68], ["La", -0.01, -2.34, 1.68], ["La", 2.03, -1.17, -1.68], ["La", -0.02, 2.36, -1.68], ["La", -2.05, -1.16, -1.68], ["La", -2.05, 1.19, 1.67], ["O", -0.01, 0.01, 3.28], ["O", -0.02, 0.01, -3.28], ["O", 0.0, -4.52, 0.88], ["O", 3.9, 2.29, 0.88]], "-1": [["O", 0.01, -1.56, 0.94], ["O", 0.0, 1.3, -1.47], ["La", -2.22, 0.18, -0.93], ["La", 2.22, 0.2, -0.94], ["La", 0.01, 1.33, 2.16], ["O", 2.03, -2.09, -1.54], ["La", 0.01, -3.19, -0.89], ["O", -2.02, -2.13, -1.55], ["O", 2.13, 2.59, 0.66], ["O", -2.16, 2.58, 0.68], ["O", -1.95, 0.18, 2.82], ["O", 1.99, 0.18, 2.84], ["La", -1.95, -2.12, 2.2], ["La", 1.95, -2.13, 2.23], ["La", -0.01, 3.56, -0.81], ["O", -2.04, 0.2, -3.35]], "-2": [["O", -1.33, 0.78, 0.99], ["O", 1.14, -0.64, -1.46], ["La", -0.93, -2.01, -0.9], ["La", 1.24, 1.91, -0.95], ["La", 1.12, -0.65, 2.17], ["O", -2.82, -0.72, -1.51], ["O", -0.91, 2.79, -1.5], ["La", -2.8, 1.57, -0.83], ["O", 1.17, -3.11, 0.72], ["O", 3.34, 0.55, 0.74], ["O", 1.14, 1.63, 2.85], ["O", -0.85, -1.8, 2.89], ["La", 3.09, -1.73, -0.75], ["La", -0.87, 2.77, 2.23], ["La", -2.82, -0.61, 2.27], ["O", 1.2, 1.57, -3.36]], "-3, not settled": [["O", -0.92, -0.57, -1.68], ["O", 1.05, 0.66, 1.58], ["La", -1.02, -0.65, 1.94], ["La", 1.17, 0.75, -1.82], ["La", -2.87, 0.59, -1.35], ["O", -3.03, 0.49, 1.08], ["La", -0.77, -2.85, -1.39], ["O", -1.02, -2.93, 1.03], ["O", 3.13, -0.4, -0.93], ["O", 1.15, 2.99, -0.86], ["La", 2.99, -0.52, 1.51], ["La", 0.88, 2.93, 1.55], ["O", -0.95, 2.04, -3.09], ["O", 1.27, -1.94, -3.05], ["O", 1.12, -1.88, 3.21], ["O", -1.1, 1.97, 3.18]]}}}, "notes": {"on all the methods": ["Charges from +5 to −3 were calculated, in a supercell of 60 atoms whose images lie 10.0 Å apart. There, at one mean-value k-point, away from Γ, VASP relaxed 192 defect structures with PBEsol, and then, with r²SCAN, the best at each charge that the defect held. A relaxation stops, often at its first step in the second functional, once it is predicted to gain under 4 meV more in the first or 8 meV in the second (16 after its first step), and that gain is counted. One that runs out of steps may have up to 50 meV left. The size correction (after Kumagai and Oba) uses a static permittivity of 26 to 27 by axis. Of the structures in PBEsol, 108 began from random places, at charges of +5, +4, +3, +2, +1, 0, −1, −2 and −3, and 13 of these came to no usable end. Where PBEsol left other forms near the best there, the lowest few were relaxed in r²SCAN too. Last, seven in PBEsol began from the best structure of a nearby charge. That stage, with its finds carried to nearby charges, lowered the first supercell's own state by 0.21 eV at +5, 0.09 eV at +4, 0.32 eV at 0, 0.73 eV at −1, 0.67 eV at −2 and 1.05 eV at −3.", "Only its likeliest places and some random ones were calculated, so a lower one may have been missed.", "A guest that takes a host atom's site, and leaves that atom between the others, can count as this defect too, but the search often misses such forms. The values aren't compared with those of the two as separate defects, which may cost less.", "Every value leaves out spin–orbit coupling, which in r²SCAN hardly changes the host's gap.", "The host was relaxed with its symmetry kept. On a coarser k-mesh that both codes took, VASP's gap with the supercell's PAW files differs from our DFT code's in HSE06 by +0.012 eV (+0.2%), and in DD-RSH-CAM by +0.013 eV (+0.2%).", "DD-RSH-CAM's share of exact exchange comes from the electronic permittivity in r²SCAN, and wasn't made self-consistent. Fitted to the screening in the random-phase approximation on r²SCAN's bands, its inverse range is 1.44 Å⁻¹.", "The search can still miss a lower structure. In 91 settled defects of a random sample, twelve further random starting structures at each charge that they held lowered the least energy at some Fermi level by over 0.1 eV in 11, in r²SCAN's first supercell. The median of those falls was 0.4 eV (17% of the gap), and the largest 1.9 eV. Counting unstable charges too, 27 of 424 states fell by over 0.1 eV. This record's values include no such further random structures.", "At a charge of +5, +4 and 0, the stage with random starts replaced the search's earlier state, for a gain of under 0.5 eV. That earlier state didn't go on to any larger supercell or hybrid, where it could be the lower. ", "To scale any error here, 0.1 eV is 1.9% of this crystal's gap in HSE06. The tests and other runs of ours that the methods' notes cite mostly used earlier builds of the programs."], "on r²SCAN": ["Aligned by the mean electrostatic potential, HSE06's valence-band top lies 0.69 eV below r²SCAN's, and its conduction-band bottom 0.35 eV above r²SCAN's, whose gap is 4.24 eV with the supercell's settings. Unless it is said below, a deep level stays put while those edges move, so its depth changes by that edge's shift.", "With r²SCAN, VASP also relaxed the states that are stable or nearly so in a larger supercell, of 120 atoms whose images lie 13.6 Å apart, and corrected them likewise. That changed their energies by −0.06 eV at +5, −0.11 eV at +4, −0.10 eV at +3, −0.01 eV at +2, +0.02 eV at +1, −0.08 eV at 0, −0.06 eV at −1, −0.07 eV at −2 and +0.13 eV at −3. The results include those changes, while the structures and the relaxation that follows a capture are the first cell's. Any other charge takes the change of the nearest one that was repeated. Counting from the valence-band top, the first cell alone gave (+5/+4) at 0.41 eV; (+4/+3) at 0.72 eV; (+3/+2) at 1.09 eV; (+2/+1) at 2.18 eV; (+1/−1) at 3.93 eV; (−1/−3) at 4.87 eV. Not all of that is settled. A still larger cell might move (−2/−3) by up to as much again, either way.", "The level (+1/−1) takes more than one electron at once, but there the charge 0 lies 0.08 eV higher, so near that a negative U isn't shown.", "At a charge of +3, it has 6 O at 2.04 Å. At a charge of +2, with three unpaired electrons and 85% of the atoms' spin on one Co, it has 6 O at 2.23 Å. At a charge of +4, with five unpaired electrons and 64% of the atoms' spin on one Co, it has 4 O at 1.78 to 1.85 Å, and 2 La atoms have moved 0.8 to 0.9 Å away from it. At a charge of +1, with two unpaired electrons and 88% of the atoms' spin on one Co, it has 6 O at 2.29 to 2.33 Å. At a charge of +5, with four unpaired electrons and 57% of the atoms' spin on one Co, it has 4 O at 1.75 to 1.81 Å, and 3 O atoms have moved 0.8 to 1.0 Å off their sites.", "At a charge of +2 the defect can capture an electron from the conduction-band bottom, which frees 3.07 eV. The atoms then move, by 2.4 amu^½ Å in mass-weighted distance, and give 0.86 eV to phonons, so the emission peaks at 2.21 eV. Of that relaxation, 0.36 eV is the correction for the cell's size, mostly for the ions' polarisation beyond it. The motion and its forces are only those within the cell. By the forces that set off that motion, the phonons' mean energy is 49 meV, and so the Huang–Rhys factor is 18. That makes the band 0.48 eV wide at half its height in the cold, and 0.56 eV at 300 K. The two states' parabolas cross 1.4 eV up, which is the classical barrier to capture without light. Any error in HSE06's gap passes into these energies. Stiff modes rule the phonons' mean energy, so the Huang–Rhys factor is a lower bound. This isn't the light of a transition within Co's own d or f shells, which wasn't calculated. In our tests of an earlier version of this method in GaN, emission peaks were 0.15 to 0.9 eV too low, or 4 to 26% of its gap.", "Where Co has a partly filled d or f shell, its levels are less sure, since r²SCAN misplaces such a shell. The spin isn't settled, since in the first supercell, with two unpaired electrons the charge of +5 lies only about 0.03 eV higher than with four; and with three unpaired electrons the charge of +4 lies only about 0.02 eV higher than with five; and with two unpaired electrons the charge of −3 lies only about 0.13 eV higher than with none. Much of the conduction-band bottom lies on La, whose 4f levels r²SCAN misplaces, so the defect's levels are less sure than usual. That near the conduction-band bottom, and at so high a charge, (−2/−3) may not lie in the gap at all, given the error of the correction for the cell's size. At a charge of +5 the correction for the cell's size is 2.4 eV. It takes the charge as a point, and hasn't been tested here at so high a charge, so what rests on that state is less sure than usual.", "At a charge of +5 the last holes include some on the host's atoms, up to 3.3 Å from the guest. Their level is hardly deeper, if at all, than that of a hole in the perfect crystal, which we estimate at 0.55 eV. So that charge isn't counted. Whether a charge more positive than +4 is stable isn't known, since that turns on an energy that this method can't give.", "These numbers aren't settled, and are only for information. With the Fermi level at the valence-band top, the formation energy came out at −4.63 eV at a charge of +5. Counted from the valence-band top, the runs put the level (+5/+4) at 0.36 eV.", "With the Fermi level less than 1.18 eV above the valence-band top its energy is below zero, so it would form until it had pushed the Fermi level back.", "The size correction reaches 1.7 eV in the first supercell, so the energy at a charge of +4 is less sure. The level (−2/−3) lies inside r²SCAN's own conduction band, and would leave the gap if it moved with that edge to HSE06's. The charge −2 is stable by only 0.04 eV, which is within this method's error, so it may not be stable at all. Its structure at a charge of −1, −2 and −3 isn't described here, and may differ by bonds that are broken or made. HSE06 often makes so wide a gap too narrow, by a few tenths of an eV or, in the widest, by over 2 eV, so levels may lie further from one edge or both than is given, and one just inside the true gap may be missed. The edges' error also passes into the formation energies of charged states, and of those with a shallow or localised carrier.", "The chemical potentials rest on energies at 0 K in r²SCAN, by our DFT code, of the elements, the host and any competing phases, each relaxed within its symmetry and searched for lower magnetic states in small cells. Those phases were picked from lists of known and predicted crystals by earlier calculations and learned potentials' estimates, so one may have been missed. Unmeasured cells that seem to be only the host with a little of the guest weren't counted.", "Only the nearest neighbours are listed, so longer bonds may be left out."], "on HSE06": ["Our DFT code then relaxed the perfect cell and 18 of the defect's structures in HSE06, on the same lattice. The perfect cell's atoms moved by up to 0.01 Å, which gained 0.02 eV, and the defect's structures were given the same moves beforehand. The valence-band top and the gap of 5.23 eV are HSE06's by our DFT code for the crystal's own cell, whose atoms were relaxed likewise, but on a k-mesh and with its symmetry kept. That narrowed the gap by 0.05 eV.", "At each structure's end our DFT code searched for a lower electronic state, with the net spin free. The atoms were held in that search, so it can miss a state that is lower only once they have moved. For the states that count it found none more than 0.03 eV lower.", "At a charge of +5 the defect was also relaxed from the structure and spin that it has in DD-RSH-CAM, which gave no clearly lower state that it holds tightly. At a charge of −3 the defect was also relaxed from the structure and spin that it has in DD-RSH-CAM, which gave no clearly lower state that it holds tightly.", "With r²SCAN, VASP also relaxed the states that are stable or nearly so in a larger supercell, of 120 atoms whose images lie 13.6 Å apart, and corrected them likewise. That changed their energies by −0.06 eV at +5, −0.11 eV at +4, −0.10 eV at +3, −0.01 eV at +2, +0.02 eV at +1, −0.08 eV at 0, −0.06 eV at −1, −0.07 eV at −2 and +0.13 eV at −3. HSE06 wasn't run in that cell, and its energies at those charges are given the same changes. A still larger cell might move a level by up to as much again, either way. Any other charge takes the change of the nearest one that was repeated.", "As the Fermi level rises through the gap, the defect's charge goes from +5 to +4, then +3, then +2, then +1, then 0, then −1, then −3. (+5/+4) lies 0.40 eV above the valence-band top and 4.84 eV below the conduction-band bottom. (+4/+3) lies 0.47 eV above the valence-band top and 4.76 eV below the conduction-band bottom. (+3/+2) lies 0.60 eV above the valence-band top and 4.63 eV below the conduction-band bottom. (+2/+1) lies 2.43 eV above the valence-band top and 2.80 eV below the conduction-band bottom. (+1/0) lies 4.24 eV above the valence-band top and 0.99 eV below the conduction-band bottom. (0/−1) lies 4.36 eV above the valence-band top and 0.88 eV below the conduction-band bottom. (−1/−3) lies 4.97 eV above the valence-band top and 0.27 eV below the conduction-band bottom. It takes more than one electron at once, but there the charge −2 lies 0.01 eV higher, so near that a negative U isn't shown.", "Counting from the valence-band top, the study from r²SCAN's energies, in HSE06's gap of 5.28 eV on r²SCAN's structure, has (+5/+4) at 0.36 eV; (+4/+3) at 0.73 eV; (+3/+2) at 1.18 eV; (+2/+1) at 2.21 eV; (+1/−1) at 3.89 eV; (−1/−2) at 4.93 eV; (−2/−3) at 5.00 eV. Not all of that study's levels are settled.", "At a charge of +3, with two unpaired electrons and 86% of the atoms' spin on one Co, it has 4 O at 1.91 to 1.99 Å. At a charge of +4, with five unpaired electrons and 63% of the atoms' spin on one Co, it has 4 O at 1.76 to 1.82 Å, and 2 O atoms have moved 0.8 to 0.9 Å towards it. At a charge of +2, with three unpaired electrons and 88% of the atoms' spin on one Co, it has 6 O at 2.22 Å. At a charge of +5, with four unpaired electrons and 57% of the atoms' spin on one Co, it has 4 O at 1.72 to 1.81 Å, and 3 O atoms have moved 0.8 to 1.0 Å off their sites. At a charge of +1, with two unpaired electrons and 89% of the atoms' spin on one Co, it has 6 O at 2.30 to 2.34 Å.", "The defect's own relaxation in HSE06 gained 0.10 eV at +5, 0.05 eV at +4, 0.03 eV at +3, 0.02 eV at +2, 0.02 eV at +1, 0.02 eV at 0, 0.03 eV at −1, 0.02 eV at −2 and 0.02 eV at −3.", "At a charge of +2 the defect can capture an electron from the conduction-band bottom, which frees 2.80 eV. The atoms then move, by 2.6 amu^½ Å in mass-weighted distance, and give 0.95 eV to phonons, so the emission peaks at 1.86 eV. Of that relaxation, 0.39 eV is the correction for the cell's size, mostly for the ions' polarisation beyond it. The motion and its forces are only those within the cell. By the forces that set off that motion, the phonons' mean energy is 51 meV, and so the Huang–Rhys factor is 18. That makes the band 0.52 eV wide at half its height in the cold, and 0.60 eV at 300 K. The two states' parabolas cross 0.91 eV up, which is the classical barrier to capture without light. Any error in HSE06's gap passes into these energies. Stiff modes rule the phonons' mean energy, so the Huang–Rhys factor is a lower bound. This isn't the light of a transition within Co's own d or f shells, which wasn't calculated. This hybrid's light, as it's calculated here, wasn't checked against measurement.", "Where Co has a partly filled d or f shell, its levels are less sure, since its starting structures and spins come from semilocal functionals, and a hybrid too can misplace such a shell. Much of the conduction-band bottom lies on La, whose 4f levels r²SCAN misplaces, so the defect's levels are less sure than usual. That near the conduction-band bottom, and at so high a charge, (−1/−3) may not lie in the gap at all, given the error of the correction for the cell's size. At a charge of +5 the correction for the cell's size is 1.8 eV. It takes the charge as a point, and hasn't been tested here at so high a charge, so what rests on that state is less sure than usual.", "The charges +4, +3 and 0 are stable by 0.07 eV at most, which is within this method's error, so they may not all be stable. In the study in r²SCAN, the last hole at a charge of +5 is bound hardly more deeply, if at all, than one that traps itself in the perfect crystal, which gains 0.55 eV with its self-interaction avoided. So it may belong or pass to the host, and that charge may not be stable. HSE06 often makes so wide a gap too narrow, by a few tenths of an eV or, in the widest, by over 2 eV, so levels may lie further from one edge or both than is given, and one just inside the true gap may be missed.", "The search can miss holes that are trapped on separate anions, and the hybrid was given a further start for them only where its notes say so, on one choice of atoms. So a state with several holes may lie lower than any here, by some tenths of an eV or more, which would move or add levels on the valence band's side.", "Only the nearest neighbours are listed, so longer bonds may be left out."], "on DD-RSH-CAM": ["Our DFT code then relaxed the perfect cell and 16 of the defect's structures in DD-RSH-CAM, on the same lattice. The perfect cell's atoms moved by up to 0.01 Å, which gained 0.05 eV, and the defect's structures were given the same moves beforehand. The valence-band top and the gap of 6.23 eV are DD-RSH-CAM's by our DFT code for the crystal's own cell, whose atoms were relaxed likewise, but on a k-mesh and with its symmetry kept. That narrowed the gap by 0.07 eV. DD-RSH-CAM's share of exact exchange falls from 100% at short range to 22% at long range, which is the inverse of the crystal's electronic permittivity, and is half way between at 0.3 Å.", "At each structure's end our DFT code searched for a lower electronic state, with the net spin free. The atoms were held in that search, so it can miss a state that is lower only once they have moved. At a charge of +5 the state that counts is that search's, with six unpaired electrons, and lies 0.14 eV below the state with two unpaired electrons from which the search began, which is part of its gain on relaxing. At a charge of +3 the state that counts is that search's, with four unpaired electrons, and lies 0.51 eV below the state with two unpaired electrons from which the search began, which is part of its gain on relaxing. At a charge of −1 the state that counts is that search's, with opposed moments and no net spin, and lies 0.30 eV below the state with no net spin from which the search began, which is part of its gain on relaxing. At a charge of −3 the state that counts is that search's, with two unpaired electrons, and lies 1.27 eV below the state with no net spin from which the search began, which is part of its gain on relaxing.", "With r²SCAN, VASP also relaxed the states that are stable or nearly so in a larger supercell, of 120 atoms whose images lie 13.6 Å apart, and corrected them likewise. That changed their energies by −0.06 eV at +5, −0.11 eV at +4, −0.10 eV at +3, −0.01 eV at +2, +0.02 eV at +1, −0.08 eV at 0, −0.06 eV at −1, −0.07 eV at −2 and +0.13 eV at −3. DD-RSH-CAM wasn't run in that cell, and its energies at those charges are given the same changes. A still larger cell might move a level by up to as much again, either way. Any other charge takes the change of the nearest one that was repeated.", "Its levels in DD-RSH-CAM aren't settled, since not every run finished soundly.", "Counting from the valence-band top, the study from r²SCAN's energies, in HSE06's gap of 5.3 eV, has (+5/+4) at 0.36 eV; (+4/+3) at 0.73 eV; (+3/+2) at 1.18 eV; (+2/+1) at 2.21 eV; (+1/−1) at 3.89 eV; (−1/−2) at 4.93 eV; (−2/−3) at 5.00 eV. That puts (+5/+4) 4.93 eV, (+4/+3) 4.55 eV, (+3/+2) 4.11 eV, (+2/+1) 3.07 eV, (+1/−1) 1.39 eV, (−1/−2) 0.36 eV and (−2/−3) 0.28 eV below HSE06's conduction-band bottom. Not all of that study's levels are settled.", "These further numbers aren't settled. By DD-RSH-CAM's own states, at +5, +4, +3, +2, +1, 0, −1, −2 and −3, (+5/+2) lies 1.15 eV above the valence-band top, (+2/+1) lies 2.12 eV below the conduction-band bottom and (+1/−3) lies 0.77 eV below the conduction-band bottom."]}, "run_times": ["HSE06 single point, with a search for lower states, in our DFT code, 2 runs (60 to 61 atoms): 398 to 674 s each on 8 vCPUs (Intel Xeon).", "HSE06 relaxation, with a search for lower states, in our DFT code, 19 runs (60 to 61 atoms): 244 to 7,223 s each on 8 vCPUs (AMD EPYC, Intel Xeon).", "HSE06 band edges of the host in our DFT code (5 atoms): 12 s on 16 vCPUs (AMD EPYC).", "HSE06 relaxation of the host's own cell in our DFT code (5 atoms): 23 s on 8 vCPUs (AMD EPYC).", "HSE06 band edges of the host in our DFT code (5 atoms): 26 s on 8 vCPUs (AMD EPYC).", "DD-RSH-CAM single point, with a search for lower states, in our DFT code (60 atoms): 880 s on 8 vCPUs (Intel Xeon).", "DD-RSH-CAM relaxation, with a search for lower states, in our DFT code, 16 runs (60 to 61 atoms): 547 to 25,311 s each on 8 vCPUs (AMD EPYC, Intel Xeon).", "DD-RSH-CAM band edges of the host in our DFT code (5 atoms): 14 s on 16 vCPUs (AMD EPYC).", "DD-RSH-CAM relaxation of the host's own cell in our DFT code (5 atoms): 40 s on 8 vCPUs (Intel Xeon).", "DD-RSH-CAM band edges of the host in our DFT code (5 atoms): 98 s on 8 vCPUs (Intel Xeon).", "DD-RSH-CAM relaxation, with a search for lower states, in our DFT code, which ended unfinished, 2 runs: 21,721 to 21,733 s each on 8 vCPUs (Intel Xeon).", "HSE06 single point of a reference in our DFT code (2 atoms): 372 s on 8 vCPUs (AMD EPYC).", "r²SCAN single point, with a search for lower states, in our DFT code, 9 runs (60 to 61 atoms): 79 to 983 s each on 8 vCPUs (AMD EPYC, Intel Xeon).", "r²SCAN single point of a reference in our DFT code (2 atoms): 17 s on 8 vCPUs (AMD EPYC).", "G₀W₀ of the host in our DFT code (5 atoms): 14 s on 16 vCPUs (AMD EPYC).", "G₀W₀ of a doped supercell in our DFT code (61 atoms): 83 s on 16 vCPUs (AMD EPYC)."]}